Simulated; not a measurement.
{"material": "amorphous Mg₂Sc₂O₅ on monolayer WS₂", "family": "amorphous insulators on monolayer channels", "design": {"channel": "WS2", "host": "Mg", "guest": "Sc", "share": 0.5, "nitrogen": 0}, "what": "one periodic stack of amorphous Mg₂Sc₂O₅ and monolayer WS₂, with two interfaces", "formula": "Mg28Sc28W12H8O74S24", "method": "A stack is periodic, with one perfect trigonal prismatic sheet of 12 formula units between the two faces of a film of the insulator. The film was melted and quenched alone by the learned potential PET-MAD, with every mass set to 25 u, and four hydrogens on each face, which extra anions balance (two H₂O in an oxide). Restraints kept it within 21 Å, the anions apart, and each hydrogen on an anion near its face. That potential, with D3's dispersion, laid the sheet on the film and set the stack's height. Then r²SCAN+rVV10 relaxed its atoms for up to about eight steps at Γ, and r²SCAN at one other k-point lined up the sheet and the film's middle by the potentials at their atoms. The insulator's edges are medians over 6 cells of the glass alone, which PET-MAD quenched and r²SCAN relaxed. They are from PBE0 with 1/ε∞ of exact exchange, in one snapshot of PET-MAD's zero-point and 300 K vibrations. The sheet is cut from the 2H crystal, as r²SCAN+rVV10 relaxes that. Its edges are the free sheet's in HSE06, each moved as spin–orbit coupling moves r²SCAN's. The code is our DFT code, but for the crystal, the spin–orbit shifts and the glass's ε∞, which are VASP's.", "check_against_measurements": {"summary": "This method failed its check, against 20 barriers for holes by photoemission on MoS₂ and WS₂ of one or more layers. A change of insulator was 1.31 eV off (root mean square), where 0.5 was allowed and predicting no change gives 1.28. The values were 1.0 eV off, and the worst, one each of TiO₂ and ZnO, 2.5 eV. Three changes of channel on silica were 0.95 eV off, against 0.57. Six conduction edges by internal photoemission were from 0.4 eV too low to 1.4 eV too high. These figures are from before hydrogen was tethered to the anions in the melt. The channel's gap, which the barrier for electrons subtracts, is unchecked, as are the density, the permittivity and the bonds.", "properties": {}}, "caveats": ["The barriers rest on the dipoles of the film's faces, which the potential and the assumed amount of hydrogen set, and the standard errors leave that out. The potential feels no long-range field, and nothing keeps a film unpolarised. So a stack's barriers are for the film's middle, between faces whose own can differ by 2 eV. An insulator that is grown on a sheet may meet it quite differently, and its screening of the sheet's gap isn't included.", "A stack has a gap if r²SCAN gives it over 0.3 eV at its one k-point. The others are averaged in, and the mean is unsound if they are the majority.", "By our own rule, a cell is partly crystallised if its cations' strongest Bragg peak is over half a perfect crystal's. Glassy ones have 0.15 to 0.4 of it, and some lie between.", "The hybrid's gaps of these glasses can miss those of real films by about 2 eV either way. Silica's is 9.9 eV against a measured 8.9 (Afanas'ev and Stesmans, 2000).", "The quick quench leaves defects in some films, such as molecules of water, or silicon with under four anions."], "this_stack": {"electron_barrier_ev": 2.537, "hole_barrier_ev": 1.146, "r2scan_gap_at_one_k_point_ev": 1.921}, "mean_of_all_stacks": {"electron_barrier_ev": 2.546, "hole_barrier_ev": 1.136, "percent_with_a_gap": 100.0}, "partly_crystallised": false, "strongest_bragg_peak_of_the_cations": 0.242, "closest_pair_across_without_hydrogen": {"atoms": "S–O", "angstrom": 2.92}, "hydrogens_on_no_anion": 0, "oxygens_with_two_or_more_hydrogens": 1, "quench_ps": 14.4, "structure_from_learned_potential": {"lattice_angstrom": [[10.97, 0.0, 0.0], [-5.485, 9.5, 0.0], [0.0, 0.0, 24.105]], "sites_fractional": [["W", 0.1832, 0.688, 0.0751], ["S", 0.8524, 0.3563, 0.0086], ["S", 0.8502, 0.3563, 0.1381], ["W", 0.3516, 0.0232, 0.0741], ["S", 0.0186, 0.6887, 0.0093], ["S", 0.016, 0.6881, 0.1392], ["W", 0.1846, 0.1897, 0.0747], ["S", 0.8518, 0.8558, 0.009], ["S", 0.8509, 0.8552, 0.1389], ["W", 0.3503, 0.5215, 0.0753], ["S", 0.0183, 0.1891, 0.0096], ["S", 0.0167, 0.1881, 0.1397], ["W", 0.517, 0.8552, 0.0738], ["S", 0.1831, 0.5205, 0.0111], ["S", 0.1837, 0.5218, 0.1402], ["W", 0.5184, 0.3568, 0.0741], ["S", 0.185, 0.0233, 0.0095], ["S", 0.184, 0.0221, 0.1382], ["W", 0.6852, 0.6894, 0.0737], ["S", 0.3508, 0.3562, 0.0098], ["S", 0.3522, 0.3559, 0.1398], ["W", 0.8518, 0.022, 0.0739], ["S", 0.5165, 0.6876, 0.0099], ["S", 0.5191, 0.6904, 0.1385], ["W", 0.6858, 0.1893, 0.0727], ["S", 0.3493, 0.8558, 0.0103], ["S", 0.3513, 0.8564, 0.1389], ["W", 0.851, 0.5226, 0.0735], ["S", 0.5175, 0.1894, 0.0089], ["S", 0.5224, 0.1911, 0.1374], ["W", 0.0175, 0.8549, 0.0739], ["S", 0.6842, 0.5223, 0.0087], ["S", 0.6851, 0.524, 0.1382], ["W", 0.0171, 0.3545, 0.0748], ["S", 0.6844, 0.0211, 0.0087], ["S", 0.6835, 0.0217, 0.1373], ["O", 0.9375, 0.4984, 0.5591], ["O", 0.1889, 0.3948, 0.7064], ["Mg", 0.7572, 0.3401, 0.7849], ["O", 0.4682, 0.322, 0.3223], ["Sc", 0.9102, 0.8032, 0.4364], ["O", 0.1823, 0.6296, 0.7911], ["O", 0.8566, 0.6618, 0.2986], ["O", 0.83, 0.4638, 0.8521], ["O", 0.6776, 0.9236, 0.6071], ["O", 0.738, 0.2301, 0.6344], ["Mg", 0.3483, 0.3991, 0.2752], ["O", 0.2724, 0.6841, 0.3883], ["Sc", 0.4077, 0.9242, 0.5259], ["O", 0.1424, 0.8736, 0.6976], ["Mg", 0.9199, 0.4085, 0.6361], ["Mg", 0.509, 0.242, 0.4899], ["O", 0.3805, 0.1172, 0.2453], ["O", 0.5882, 0.3982, 0.4322], ["Mg", 0.829, 0.9027, 0.6458], ["O", 0.0701, 0.3165, 0.4336], ["Sc", 0.3332, 0.6145, 0.8254], ["Mg", 0.1046, 0.2528, 0.6438], ["O", 0.1002, 0.6693, 0.284], ["Mg", 0.4319, 0.4127, 0.3879], ["O", 0.2434, 0.195, 0.3937], ["O", 0.4176, 0.0162, 0.6425], ["O", 0.3365, 0.6821, 0.9083], ["Sc", 0.2171, 0.783, 0.641], ["O", 0.9039, 0.339, 0.7277], ["O", 0.1921, 0.1411, 0.6185], ["O", 0.3098, 0.1435, 0.5164], ["Sc", 0.6496, 0.7362, 0.7575], ["O", 0.5266, 0.5513, 0.2478], ["Sc", 0.0379, 0.9696, 0.7566], ["O", 0.9218, 0.0999, 0.6655], ["Mg", 0.5903, 0.2611, 0.3699], ["Mg", 0.5882, 0.5313, 0.6138], ["Mg", 0.6966, 0.1418, 0.4793], ["O", 0.2438, 0.1342, 0.7511], ["O", 0.9689, 0.917, 0.3661], ["O", 0.8399, 0.3365, 0.4589], ["Mg", 0.2478, 0.0442, 0.4406], ["Sc", 0.2186, 0.5929, 0.3147], ["Sc", 0.5253, 0.9061, 0.6552], ["Sc", 0.6466, 0.5101, 0.2941], ["Sc", 0.3578, 0.5515, 0.6726], ["Mg", 0.5873, 0.1958, 0.2528], ["O", 0.3187, 0.4876, 0.3429], ["O", 0.5345, 0.1201, 0.4303], ["O", 0.6019, 0.6287, 0.3562], ["O", 0.0269, 0.4088, 0.3115], ["Sc", 0.4296, 0.9466, 0.3812], ["Sc", 0.8514, 0.1409, 0.7396], ["O", 0.554, 0.862, 0.3569], ["Sc", 0.726, 0.8791, 0.53], ["O", 0.3566, 0.7307, 0.6875], ["Sc", 0.6116, 0.5489, 0.4922], ["O", 0.3761, 0.9647, 0.7951], ["Sc", 0.3876, 0.6301, 0.5365], ["O", 0.7951, 0.4039, 0.3568], ["O", 0.3447, 0.4697, 0.5969], ["O", 0.1705, 0.2264, 0.2755], ["Mg", 0.8129, 0.492, 0.4315], ["Sc", 0.9219, 0.6832, 0.6971], ["O", 0.5222, 0.7707, 0.8101], ["Sc", 0.5501, 0.72, 0.2905], ["Mg", 0.7047, 0.0275, 0.3133], ["O", 0.9977, 0.6822, 0.4091], ["Mg", 0.6006, 0.434, 0.718], ["O", 0.513, 0.8322, 0.4883], ["O", 0.0505, 0.9872, 0.4699], ["O", 0.7166, 0.1439, 0.8006], ["O", 0.2881, 0.8938, 0.4622], ["Mg", 0.2455, 0.4961, 0.4231], ["O", 0.5504, 0.5878, 0.695], ["Mg", 0.509, 0.4275, 0.8327], ["O", 0.8033, 0.1756, 0.251], ["Mg", 0.0854, 0.5, 0.7321], ["Sc", 0.8989, 0.4942, 0.284], ["O", 0.4836, 0.3149, 0.6535], ["Sc", 0.5483, 0.735, 0.4155], ["O", 0.664, 0.6205, 0.815], ["Mg", 0.1962, 0.2808, 0.7717], ["O", 0.7119, 0.3976, 0.2481], ["O", 0.0138, 0.3154, 0.5907], ["Sc", 0.9189, 0.3163, 0.3837], ["O", 0.2595, 0.962, 0.3578], ["O", 0.3979, 0.2469, 0.8727], ["Sc", 0.2591, 0.1229, 0.3102], ["Mg", 0.9961, 0.2273, 0.2809], ["O", 0.8212, 0.6247, 0.4905], ["Mg", 0.8283, 0.1335, 0.5983], ["O", 0.8473, 0.8253, 0.7168], ["Sc", 0.0698, 0.7919, 0.3337], ["O", 0.3385, 0.4437, 0.8127], ["O", 0.7268, 0.8832, 0.2701], ["O", 0.9992, 0.1213, 0.7818], ["O", 0.5558, 0.3908, 0.5492], ["Mg", 0.3542, 0.2927, 0.5778], ["Mg", 0.3899, 0.1453, 0.8044], ["Mg", 0.1932, 0.8108, 0.7759], ["O", 0.0783, 0.9336, 0.2687], ["O", 0.5634, 0.1243, 0.5371], ["O", 0.6481, 0.9381, 0.7226], ["Mg", 0.8456, 0.629, 0.8179], ["O", 0.0174, 0.8052, 0.799], ["Sc", 0.5528, 0.963, 0.7922], ["Sc", 0.5692, 0.2153, 0.6104], ["O", 0.7918, 0.6063, 0.6314], ["Sc", 0.0058, 0.3881, 0.5166], ["O", 0.0515, 0.601, 0.6684], ["Sc", 0.1123, 0.9994, 0.5549], ["O", 0.5894, 0.6621, 0.5542], ["O", 0.8898, 0.1341, 0.3555], ["O", 0.8184, 0.0874, 0.5153], ["Mg", 0.2991, 0.0977, 0.6779], ["O", 0.3639, 0.7725, 0.5833], ["Mg", 0.1636, 0.6991, 0.449], ["Mg", 0.8761, 0.8546, 0.2921], ["O", 0.127, 0.8263, 0.5729], ["O", 0.8041, 0.5295, 0.7439], ["O", 0.7242, 0.7854, 0.4547], ["O", 0.3696, 0.7042, 0.2566], ["Sc", 0.0405, 0.1213, 0.4087], ["O", 0.5562, 0.3141, 0.7805], ["O", 0.8992, 0.8778, 0.5711], ["O", 0.5695, 0.1001, 0.3232], ["O", 0.4281, 0.5383, 0.4567], ["Sc", 0.9162, 0.6631, 0.565], ["O", 0.1941, 0.5629, 0.4942], ["H", 0.0992, 0.9125, 0.2324], ["H", 0.7871, 0.1265, 0.2162], ["H", 0.327, 0.0671, 0.2132], ["H", 0.3515, 0.7589, 0.2302], ["H", 0.3306, 0.2269, 0.9015], ["H", 0.2821, 0.7181, 0.926], ["H", 0.845, 0.4348, 0.8875], ["H", 0.4091, 0.6938, 0.9347]]}, "structure_after_r2scan": {"lattice_angstrom": [[10.97, 0.0, 0.0], [-5.485, 9.5, 0.0], [0.0, 0.0, 24.105]], "sites_fractional": [["W", 0.1821, 0.6978, 0.0722], ["S", 0.8512, 0.366, 0.0057], ["S", 0.8499, 0.3656, 0.1362], ["W", 0.351, 0.0343, 0.0718], ["S", 0.0173, 0.6988, 0.0063], ["S", 0.0152, 0.6981, 0.1369], ["W", 0.1834, 0.1991, 0.0719], ["S", 0.8508, 0.8653, 0.0059], ["S", 0.8502, 0.865, 0.1366], ["W", 0.3497, 0.5319, 0.0723], ["S", 0.017, 0.1986, 0.0064], ["S", 0.0158, 0.1977, 0.1369], ["W", 0.5161, 0.8646, 0.0711], ["S", 0.182, 0.5306, 0.0076], ["S", 0.182, 0.5306, 0.1375], ["W", 0.5178, 0.3668, 0.0715], ["S", 0.184, 0.0332, 0.0065], ["S", 0.1832, 0.0325, 0.1366], ["W", 0.684, 0.6987, 0.0712], ["S", 0.3499, 0.3661, 0.0068], ["S", 0.3505, 0.3652, 0.1372], ["W", 0.8501, 0.0313, 0.0711], ["S", 0.5161, 0.6974, 0.0066], ["S", 0.5181, 0.6996, 0.1366], ["W", 0.6842, 0.1994, 0.0704], ["S", 0.3482, 0.8669, 0.0077], ["S", 0.3502, 0.8659, 0.1368], ["W", 0.8496, 0.532, 0.0711], ["S", 0.5169, 0.1999, 0.0058], ["S", 0.5205, 0.2013, 0.1357], ["W", 0.0168, 0.8654, 0.0713], ["S", 0.6834, 0.5321, 0.0057], ["S", 0.6844, 0.5333, 0.1366], ["W", 0.016, 0.3645, 0.0717], ["S", 0.6832, 0.0311, 0.0057], ["S", 0.6819, 0.0309, 0.135], ["O", 0.9218, 0.4796, 0.5614], ["O", 0.1892, 0.3937, 0.7075], ["Mg", 0.7547, 0.3373, 0.7853], ["O", 0.4712, 0.318, 0.3213], ["Sc", 0.9149, 0.8023, 0.4384], ["O", 0.181, 0.63, 0.7907], ["O", 0.8595, 0.6599, 0.2987], ["O", 0.8282, 0.4613, 0.8527], ["O", 0.68, 0.9193, 0.607], ["O", 0.7319, 0.2124, 0.6401], ["Mg", 0.3499, 0.3986, 0.2768], ["O", 0.2697, 0.6782, 0.39], ["Sc", 0.4102, 0.9259, 0.5245], ["O", 0.1406, 0.8716, 0.6987], ["Mg", 0.9153, 0.3984, 0.6392], ["Mg", 0.5125, 0.2443, 0.493], ["O", 0.395, 0.1071, 0.2455], ["O", 0.5892, 0.3964, 0.433], ["Mg", 0.8299, 0.8939, 0.645], ["O", 0.0693, 0.3113, 0.4332], ["Sc", 0.3292, 0.6131, 0.8262], ["Mg", 0.1038, 0.247, 0.6462], ["O", 0.1058, 0.6689, 0.2848], ["Mg", 0.4325, 0.4081, 0.3883], ["O", 0.2491, 0.1921, 0.3921], ["O", 0.4146, 0.0132, 0.6446], ["O", 0.329, 0.7013, 0.9063], ["Sc", 0.2186, 0.7825, 0.6417], ["O", 0.9047, 0.3374, 0.728], ["O", 0.1928, 0.1384, 0.6194], ["O", 0.3135, 0.1403, 0.5182], ["Sc", 0.648, 0.7363, 0.7583], ["O", 0.528, 0.5469, 0.2465], ["Sc", 0.0326, 0.9677, 0.7574], ["O", 0.9224, 0.0908, 0.6675], ["Mg", 0.5907, 0.2579, 0.3737], ["Mg", 0.5888, 0.5338, 0.6143], ["Mg", 0.6951, 0.1391, 0.4812], ["O", 0.24, 0.1325, 0.7527], ["O", 0.974, 0.9139, 0.3669], ["O", 0.838, 0.3317, 0.4583], ["Mg", 0.2559, 0.0454, 0.4415], ["Sc", 0.2192, 0.587, 0.3164], ["Sc", 0.5277, 0.9067, 0.654], ["Sc", 0.6493, 0.507, 0.2936], ["Sc", 0.3569, 0.5501, 0.6732], ["Mg", 0.6036, 0.1954, 0.2579], ["O", 0.3189, 0.4825, 0.3443], ["O", 0.526, 0.1141, 0.4344], ["O", 0.6041, 0.6258, 0.3543], ["O", 0.0258, 0.4039, 0.3117], ["Sc", 0.4293, 0.9396, 0.3843], ["Sc", 0.8462, 0.137, 0.7391], ["O", 0.548, 0.8515, 0.3548], ["Sc", 0.7292, 0.8798, 0.5295], ["O", 0.3577, 0.7306, 0.687], ["Sc", 0.6143, 0.5492, 0.493], ["O", 0.3711, 0.9622, 0.7991], ["Sc", 0.3876, 0.6288, 0.5371], ["O", 0.7947, 0.4013, 0.3568], ["O", 0.3485, 0.4715, 0.5973], ["O", 0.1745, 0.2236, 0.2738], ["Mg", 0.8143, 0.4906, 0.4316], ["Sc", 0.9216, 0.6816, 0.6982], ["O", 0.5174, 0.7693, 0.811], ["Sc", 0.5521, 0.7169, 0.2893], ["Mg", 0.7069, 0.0203, 0.3162], ["O", 0.9983, 0.6786, 0.4093], ["Mg", 0.5972, 0.433, 0.7198], ["O", 0.5165, 0.837, 0.4851], ["O", 0.0561, 0.9888, 0.4701], ["O", 0.7121, 0.1405, 0.8003], ["O", 0.2834, 0.8866, 0.4622], ["Mg", 0.2447, 0.4915, 0.425], ["O", 0.5476, 0.5866, 0.6969], ["Mg", 0.5047, 0.4262, 0.8341], ["O", 0.8004, 0.1647, 0.2504], ["Mg", 0.085, 0.4992, 0.732], ["Sc", 0.9031, 0.4958, 0.2857], ["O", 0.485, 0.3147, 0.6545], ["Sc", 0.5501, 0.7307, 0.415], ["O", 0.6602, 0.618, 0.8159], ["Mg", 0.1907, 0.2784, 0.7735], ["O", 0.7194, 0.3968, 0.2465], ["O", 0.0127, 0.3098, 0.5935], ["Sc", 0.9172, 0.3092, 0.3841], ["O", 0.2662, 0.961, 0.3571], ["O", 0.3953, 0.245, 0.8757], ["Sc", 0.2679, 0.1211, 0.3086], ["Mg", 0.9978, 0.2226, 0.2819], ["O", 0.8246, 0.6231, 0.4915], ["Mg", 0.829, 0.1272, 0.6004], ["O", 0.8445, 0.8215, 0.7181], ["Sc", 0.0746, 0.7911, 0.3353], ["O", 0.3317, 0.4399, 0.8162], ["O", 0.7311, 0.8808, 0.2698], ["O", 0.9933, 0.1181, 0.7831], ["O", 0.5569, 0.3935, 0.5502], ["Mg", 0.356, 0.2915, 0.5798], ["Mg", 0.3865, 0.1446, 0.8061], ["Mg", 0.1893, 0.8106, 0.7775], ["O", 0.0829, 0.9319, 0.2692], ["O", 0.5668, 0.1251, 0.5403], ["O", 0.6451, 0.9342, 0.7227], ["Mg", 0.8416, 0.6257, 0.8183], ["O", 0.0135, 0.8031, 0.8004], ["Sc", 0.5476, 0.9606, 0.7909], ["Sc", 0.5686, 0.21, 0.6141], ["O", 0.793, 0.6157, 0.6317], ["Sc", 0.9994, 0.3763, 0.5184], ["O", 0.0493, 0.5991, 0.6679], ["Sc", 0.1138, 0.9961, 0.5554], ["O", 0.5904, 0.6644, 0.5536], ["O", 0.8931, 0.128, 0.3556], ["O", 0.8228, 0.092, 0.5166], ["Mg", 0.2943, 0.0925, 0.6796], ["O", 0.3687, 0.7761, 0.5823], ["Mg", 0.1606, 0.6915, 0.4509], ["Mg", 0.8795, 0.8516, 0.2939], ["O", 0.1255, 0.82, 0.5731], ["O", 0.8016, 0.5255, 0.7439], ["O", 0.727, 0.7824, 0.4544], ["O", 0.3663, 0.6898, 0.2547], ["Sc", 0.0467, 0.1188, 0.4085], ["O", 0.5534, 0.3129, 0.7826], ["O", 0.9014, 0.8798, 0.5694], ["O", 0.5806, 0.1005, 0.3288], ["O", 0.4299, 0.5377, 0.4568], ["Sc", 0.9175, 0.6542, 0.5664], ["O", 0.1895, 0.5542, 0.4963], ["H", 0.1003, 0.908, 0.2328], ["H", 0.7815, 0.0975, 0.2211], ["H", 0.3458, 0.0232, 0.2234], ["H", 0.3387, 0.7453, 0.2327], ["H", 0.3185, 0.2286, 0.8994], ["H", 0.2931, 0.7655, 0.9095], ["H", 0.8546, 0.4359, 0.8866], ["H", 0.4181, 0.745, 0.9259]]}, "definitions": "The barrier for holes is the channel's valence edge less the insulator's, and that for electrons is the insulator's conduction edge less the channel's. By our own rule, the glass's valence edge passes over one filled level for every 20 anions, which in oxides usually puts it 0.2 to 0.7 eV under the highest, and with nitrogen can put it further. Its conduction edge passes over up to as many empty levels that are spread over fewer than ten atoms.", "run_times": ["r²SCAN and HSE06 on the channel in our DFT code, 2 runs (3 to 12 atoms): 22 to 28 s each on 16 vCPUs (AMD EPYC, Intel Xeon).", "melt, quench and vibrations of the glass with PET-MAD, 6 runs (117 atoms): 1,901 to 2,045 s each on 4 vCPUs (AMD EPYC).", "r²SCAN relaxation of the glass in our DFT code, 6 runs (117 atoms): 92 to 457 s each on 16 vCPUs (AMD EPYC, Intel Xeon).", "levels of the glass in our DFT code, once with HSE06 and twice with dielectric-dependent PBE0, 6 runs (117 atoms): 309 to 605 s each on 16 vCPUs (AMD EPYC, Intel Xeon).", "melt and quench of the film with PET-MAD, 16 runs (138 atoms): 1,009 to 2,768 s each on 4 vCPUs (AMD EPYC, Intel Xeon).", "relaxation of the sheet on the film with PET-MAD and D3, 16 runs (174 atoms): 418 to 771 s each on 4 vCPUs (AMD EPYC).", "r²SCAN+rVV10 relaxation of the stack in our DFT code, 16 runs (174 atoms): 67 to 212 s each on 16 vCPUs (AMD EPYC, Intel Xeon)."]}